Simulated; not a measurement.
{"formula": "Tl3Bi2MnTe6", "space_group": "C2/m", "property": "magnetic ground state among collinear orders", "method": {"name": "r²SCAN+rVV10", "program": "dft", "known_error": "On metals of V to Ni other than oxides and halides in our tests, it told rightly whether a magnet has a net moment or is an antiferromagnet in 82 of 96, made strong magnets' net moments 14% too large on average, and gave moments to 13 of 22 that have no magnetic order. Its competing phases and elements may have used any of our builds. Put on one zero, their energies agreed within 0.13 meV per atom in nine of ten, but about one magnetic run in fifty ended in another state."}, "notes": ["The moments are spins alone, and a site's is that within a sphere whose radius is about 0.4 of its atom's shortest bond.", "A label such as Te1 counts that element's sites, in the structure's order.", "The values with spin–orbit coupling rest on a further run, with no atom moved and the spins started along c. All the others leave it out.", "The polarisation is averaged over about 0.1 eV.", "Moments that are too large can reverse the polarisation's sign, as they do in iron.", "In our tests, without rVV10, r²SCAN made most magnetic metals' net moments too large, a few by over half. A weak moment can be several times too large, and even a large one may not be real."], "caution": "Some of these results are doubtful; see the notes after them.", "structure": {"cell": {"a": 7.641, "b": 13.243, "c": 8.09, "beta": 108.42}, "sites": [["Tl", "2a", 0, 0, 0], ["Tl", "4g", 0, 0.3204, 0], ["Bi", "4h", 0, 0.1637, 0.5], ["Mn", "2d", 0, 0.5, 0.5], ["Te", "4i", 0.2641, 0, 0.725], ["Te", "8j", 0.2258, 0.3451, 0.7162]], "relaxed_in": "r²SCAN+rVV10", "starting_structure": "a calculated one from the Alexandria database"}, "values": {"magnetic_order": "ferromagnetic", "kind_of_order_is_decided_in_this_method": true, "net_moment_μB_per_formula_unit": 4.24, "magnetisation_T": 0.13, "site_moments_μB": {"Mn": 4.32, "Te1": -0.04, "Te2": -0.04}, "spin_polarisation_at_fermi_level_percent": 73, "with_spin_orbit": {"sizes_of_spin_moments_μB": {"Mn": 4.33}, "net_spin_moment_μB_per_formula_unit": 4.36}, "without_it_on_the_same_k_points": {"sizes_of_spin_moments_μB": {"Mn": 4.33}, "net_spin_moment_μB_per_formula_unit": 4.37}, "list_of_orders": [{"order": "parallel spins", "energy_meV_per_magnetic_atom": 0}, {"order": "spins opposed in 1/4 of the Mn–Mn pairs at 7.64 Å and none at 8.09 Å", "energy_meV_per_magnetic_atom": 25}, {"order": "spins opposed in all of the Mn–Mn pairs at 7.64 Å and none at 8.09 Å", "energy_meV_per_magnetic_atom": 31}, {"order": "spins opposed in half of the Mn–Mn pairs at 7.64 Å and all at 8.09 Å", "energy_meV_per_magnetic_atom": 34}]}, "ground_state": {"method": "r²SCAN+rVV10", "program": "dft", "energy_above_hull_meV_per_atom": 21}, "notes_on_the_results": {"notes": ["By their coarse meshes of k-points, the list's energies can be several meV off.", "This is the lowest state found from seven collinear starts. The list's distances and energies, per Mn, are from rougher runs with fewer k-points, on the structure relaxed from parallel spins. With the two compared states relaxed and with the full k-points, the best other state of short period (spins opposed in all of the pairs at 7.64 Å and none at 8.09 Å) lies 35 meV per Mn higher. An order that turns over less often, as with two layers up and two down, or unevenly, as with one spin in four, lies closer to parallel spins, at +25 meV per Mn in the rougher runs, but isn't counted as the best other state. The list leaves out further states, from +37 up.", "The ground state's Fermi level lies about 0.6 eV below a gap of about 0.5 eV, with 1 hole between them for every 12 atoms."]}}